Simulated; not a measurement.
{"formula": "CaBi4", "space_group": "C2/c", "property": "relaxed structure and formation energy", "method": {"name": "r²SCAN+rVV10", "program": "our DFT code"}, "notes": ["The values with spin–orbit coupling rest on a further run, with no atom moved. All the others leave it out. In our tests on six compounds, our DFT code and VASP differed by 0.01 eV per atom on average in the coupling's effect on the formation energy.", "The hull is built from a list of measured and predicted phases of these elements, in the same method. Most of those were relaxed by a learned potential and then loosely by DFT, which in a few left the potential's cell as it was.", "Without spin–orbit coupling, which lowers free atoms of Tl, Pb, Bi and Po, the cohesive energy is too high.", "The states at the Fermi level are averaged over about 0.1 eV.", "A label such as Bi1 counts that element's sites, in the structure's order.", "The formation energy is relative to fcc Ca and rhombohedral Bi.", "Our list of phases has no other structure of this formula, so none was compared."], "structure": {"cell": {"a": 11.608, "b": 6.822, "c": 8.316, "beta": 104.63}, "sites": [["Ca", "4e", 0, 0.1264, 0.25], ["Bi", "8f", 0.0784, 0.3435, 0.9317], ["Bi", "8f", 0.2349, 0.1226, 0.6452]], "relaxed_in": "r²SCAN+rVV10", "before_relaxation": {"source": "a calculated one from the Alexandria database", "space_group": "P-1", "cell": {"a": 6.789, "b": 6.818, "c": 8.402, "alpha": 103.23, "beta": 90.76, "gamma": 119.25}, "sites": [["Ca", "2i", 0.1315, 0.0008, 0.2463], ["Bi", "2i", 0.1083, 0.4678, 0.1507], ["Bi", "2i", 0.2623, 0.8465, 0.5679], ["Bi", "2i", 0.3482, 0.4628, 0.6433], ["Bi", "2i", 0.4267, 0.1678, 0.9365]]}}, "values": {"formation_energy_eV_per_atom": -0.307, "energy_above_hull_meV_per_atom": 78, "cohesive_energy_eV_per_atom": 2.79, "band_gap_eV": 0.0, "states_at_fermi_level_per_eV_per_atom": 0.39, "unenhanced_sommerfeld_coefficient_mJ_per_K2_per_mol_of_atoms": 0.92, "density_g_per_cm3": 9.13, "volume_Å3_per_atom": 31.86, "magnetic_order": "none", "formation_energy_with_spin_orbit_eV_per_atom": -0.294, "band_gap_with_spin_orbit_eV": 0.0, "states_at_fermi_level_with_spin_orbit_per_eV_per_atom": 0.46, "dimensions_of_bonding": 3, "is_polar": false, "nearest_neighbours_Å": {"Bi–Bi": 3.07, "Ca–Bi": 3.35}, "neighbours": {"Ca": "12 Bi at 3.35 to 3.94 Å", "Bi1": "7 Bi (3 at 3.07 to 3.19 and 4 at 3.64 to 3.86 Å) and 3 Ca (1 at 3.35, 1 at 3.56 and 1 at 3.94 Å)", "Bi2": "4 Bi (2 at 3.07, 1 at 3.64 and 1 at 3.67 Å) and 3 Ca (1 at 3.44, 1 at 3.50 and 1 at 3.70 Å)"}, "lowest_mixture_of_other_formulas": [{"formula": "CaBi2", "space_group": "Cmcm", "share_of_atoms": 0.6, "formation_energy_eV_per_atom": -0.641, "structure_is_from": "the Materials Project"}, {"formula": "Bi", "share_of_atoms": 0.4}], "energy_above_that_mixture_meV_per_atom": 78}, "notes_on_the_results": {"notes": ["DFT reaches this structure both by itself and after a learned potential has taken the relaxation's first steps. No distortion of lower symmetry was looked for, except any that an order of spins or orbitals brings, so the crystal may be unstable against one.", "The crystal's relaxation began in space group P-1 with 10 atoms in the primitive cell, and ended within 0.03 Å of the higher symmetry of space group C2/c.", "No moments survive from a start with parallel spins."], "on_the_method": {"known_error": "On compounds with a large volume per atom in our tests, it missed measured formation enthalpies by 0.06 eV per atom and volumes by 1.7% on average. Its competing phases and elements may have used any of our builds. Put on one zero, their energies agreed within 0.13 meV per atom in nine of ten, but about one magnetic run in fifty ended in another state."}}, "run_times": {"relaxation_and_ground_state": ["The learned potential PET-MAD, first guess at the structure, which DFT may not use (10 atoms): 15 s on 4 vCPUs (AMD EPYC).", "Our DFT code, r²SCAN+rVV10 single point, 4 runs (10 atoms): from 8 s (120 k-points, light settings) to 11 s (120 k-points, spin-polarised, light settings) on 16 vCPUs (AMD EPYC), summing to 40 s.", "Our DFT code, r²SCAN+rVV10 relaxation, 4 runs (10 atoms): from 11 s (48 k-points, 6 steps) to 41 s (288 k-points, 5 steps) on 16 vCPUs (AMD EPYC), summing to 1.9 min.", "Our DFT code, r²SCAN+rVV10 single point with band energies (10 atoms, 144 k-points, bands at 384 k-points): 22 s on 16 vCPUs (AMD EPYC).", "Our DFT code, r²SCAN+rVV10 single point with density of states (10 atoms, 75 k-points, 600-point k-mesh for the density of states): 20 s on 16 vCPUs (AMD EPYC).", "Our DFT code, r²SCAN+rVV10+SOC single point with density of states (10 atoms, 75 k-points, 600-point k-mesh for the density of states): 52 s on 16 vCPUs (AMD EPYC).", "Together these used 67 vCPU-minutes."]}}